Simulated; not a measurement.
{"formula": "Co7Rh", "space_group": "P-6m2", "property": "orbital make-up of the electronic states", "method": {"name": "r²SCAN, with Löwdin's projections of the states", "program": "our DFT code", "known_error": "In our tests on 61 crystals, our DFT code and VASP agreed within 0.05 eV on a centre and 1 point on a share nine times in ten, but another choice of orbitals often changes a share by 10 to 60% of itself, and typically moves a centre by 0.1 eV, or by 0.3 for an early metal's d and 0.7 for a metal's p."}, "notes": ["Our DFT code projects the states on free atoms' orbitals, made orthogonal by Löwdin's method, and our own script averages over energy, so counts and shares are approximate.", "A shell's centre is the mean energy of the middle 80% of its filled states, over all its element's atoms, and its marks are the means around their 10% and 90% points. Its count includes its share of the bonds, so a formally empty shell has one too.", "Energies are from the Fermi level, and states are counted down to −12 eV. A shell may have gaps between its marks, so its centre is a mean and needn't be a level. Weight in a distant band can pull a mark far out, and the centre too.", "Densities of states are of both spins, and are converged to about 5%, except beside narrow peaks and in dips. Those at the Fermi level are averaged over about 0.1 eV, so beside a steep edge they take in its tail.", "The rest of the states lies in shells that aren't named, such as most elements' outer s, or in no orbital, as between the atoms. Most metals' empty p shells aren't projected on, so their neighbours' counts and shares take in part of that weight.", "The remaining notes are on the crystal's structure and ground state.", "r²SCAN puts the magnetic metals Cr, Fe and Co too low in energy beside many of their compounds, so one that has been made can seem unstable, most of all where that element is among its competing phases.", "r²SCAN can give a metal moments that are too large, or that the real one lacks, and can choose the wrong order."], "caution": "The crystal's structure or ground state is in some doubt; see the notes after the results.", "structure": {"cell": {"a": 5.038, "c": 4.063}, "sites": [["Co", "1a", 0, 0, 0], ["Co", "3j", 0.5046, 0.4954, 0], ["Co", "3k", 0.8331, 0.1669, 0.5], ["Rh", "1d", "1/3", "2/3", 0.5]], "relaxed_in": "r²SCAN", "starting_structure": "a calculated one from the Alexandria database"}, "values": {"filled_shells": {"Co 3d": {"electrons_per_atom": 7.7, "centre_eV": -2.67, "lower_mark_eV": -4.9, "upper_mark_eV": -0.8}, "Rh 4d": {"electrons_per_atom": 8.4, "centre_eV": -3.28, "lower_mark_eV": -5.5, "upper_mark_eV": -0.9}}, "states_at_the_fermi_level_per_eV_per_atom": 0.75, "mean_states_per_eV_per_atom_in_ranges_from_the_fermi_level": {"−1.5 to 0 eV": 1.36, "−0.3 to 0 eV": 0.8, "0 to 0.3 eV": 0.76, "0 to 1.5 eV": 1.08}, "shares_at_the_fermi_level_percent": {"Co 3d": 80, "Rh 4d": 8, "the rest": 13}, "states_at_the_fermi_level_per_eV_per_atom_of_its_element": {"Co 3d": 0.68, "Rh 4d": 0.47}}, "ground_state": {"method": "r²SCAN", "program": "our DFT code", "energy_above_hull_meV_per_atom": 39, "magnetic_order": "ferromagnetic"}, "notes_on_the_results": {"notes": ["Within 1.5 eV of the Fermi level the density of states, per eV and atom and averaged over about 0.1 eV, is highest (1.95) at the lower end of that range. Within 1.5 eV of the Fermi level it is lowest (0.74) at +0.50 eV.", "The remaining notes are on the crystal's structure and ground state.", "The ground state leaves out spin–orbit coupling, which is strong on Rh, and can change or remove the moments, and with them the order and any gap."]}, "run_times": {"this_property": ["Our DFT code, r²SCAN single point with density of states (8 atoms, 576 k-points, 3,600-point k-mesh for the density of states, spin-polarised): 51 s on 16 vCPUs (AMD EPYC)."]}}